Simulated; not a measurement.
{"formula": "Ba2SrCaSb2O", "space_group": "Immm", "property": "infrared spectrum", "method": {"name": "r²SCAN+rVV10, from the harmonic vibrations at Γ and the Born charges, with the response to a field in r²SCAN", "program": "dft", "known_error": "In our tests of r²SCAN on 200 measured infrared and Raman lines of 41 crystals, half of the frequencies were within 1.6% and nine in ten within 7%, soft ones worst, but no intensity was compared with a measurement."}, "notes": ["By symmetry, the optical modes are 2Ag + 2B2g + 2B3g, seen in Raman spectra alone; and 4B1u + 4B2u + 4B3u, seen in infrared spectra alone.", "Only a few kinds of bond are examined in naming a mode's motion, so it may also stretch others.", "The lines are at their harmonic, transverse frequencies. Stability away from Γ wasn't calculated. Intensities are areas, averaged over directions and for a mole of the formula as it's written. A relative one has the largest as 100, and is null where symmetry forbids the line. Brackets give the direction of the field that is absorbed. Only the main shares of the kinetic energy are given.", "The values leave out spin–orbit coupling.", "The remaining notes are on the crystal's structure and ground state.", "Without spin–orbit coupling, a narrow gap in r²SCAN+rVV10 of a compound of Sb, Te, Hg or Tl can be too wide as well as too narrow.", "With spin–orbit coupling a gap in r²SCAN+rVV10 is usually too narrow, so it needn't be nearer the real one than the gap without."], "values": {"infrared_active_lines": 12, "strongest_line_cm-1": 307, "its_intensity_km_per_mol": 774, "total_intensity_km_per_mol": 3157, "highest_polar_longitudinal_frequency_cm-1": 345, "lines": [{"frequency_cm-1": 57, "symmetry": "B3g", "relative_intensity": null, "raman_active": true, "kinetic_energy": "Ba 51%, Sb 49%"}, {"frequency_cm-1": 63, "symmetry": "B2g", "relative_intensity": null, "raman_active": true, "kinetic_energy": "Ba 67%, Sb 33%"}, {"frequency_cm-1": 73, "symmetry": "B1u (∥ c)", "relative_intensity": 44, "raman_active": false, "kinetic_energy": "Ba 54%, Sb 27%"}, {"frequency_cm-1": 84, "symmetry": "B3u (∥ a)", "relative_intensity": 7, "raman_active": false, "kinetic_energy": "Ba 54%, Sr 27%"}, {"frequency_cm-1": 90, "symmetry": "Ag", "relative_intensity": null, "raman_active": true, "kinetic_energy": "Ba 99%"}, {"frequency_cm-1": 90, "symmetry": "B2u (∥ b)", "relative_intensity": 2, "raman_active": false, "kinetic_energy": "Ba 45%, Sr 27%, Ca 22%"}, {"frequency_cm-1": 100, "symmetry": "B2u (∥ b)", "relative_intensity": 44, "raman_active": false, "kinetic_energy": "Sb 60%, Sr 20%"}, {"frequency_cm-1": 103, "symmetry": "B3g", "relative_intensity": null, "raman_active": true, "kinetic_energy": "Sb 51%, Ba 49%"}, {"frequency_cm-1": 108, "symmetry": "B2g", "relative_intensity": null, "raman_active": true, "kinetic_energy": "Sb 67%, Ba 33%"}, {"frequency_cm-1": 112, "symmetry": "Ag", "relative_intensity": null, "raman_active": true, "kinetic_energy": "Sb 99%"}, {"frequency_cm-1": 115, "symmetry": "B3u (∥ a)", "relative_intensity": 69, "raman_active": false, "kinetic_energy": "Sb 44%, Sr 28%, Ca 24%"}, {"frequency_cm-1": 118, "symmetry": "B1u (∥ c)", "relative_intensity": 0, "raman_active": false, "kinetic_energy": "Sr 52%, Ca 43%"}, {"frequency_cm-1": 131, "symmetry": "B1u (∥ c)", "relative_intensity": 4, "raman_active": false, "kinetic_energy": "Sb 36%, Sr 24%, O 21%"}, {"frequency_cm-1": 162, "symmetry": "B3u (∥ a)", "relative_intensity": 23, "raman_active": false, "kinetic_energy": "Ca 43%, O 32%, Sr 20%", "motion": "stretches Ca–O"}, {"frequency_cm-1": 190, "symmetry": "B2u (∥ b)", "relative_intensity": 7, "raman_active": false, "kinetic_energy": "Ca 63%, Sr 36%"}, {"frequency_cm-1": 213, "symmetry": "B3u (∥ a)", "relative_intensity": 42, "raman_active": false, "kinetic_energy": "O 64%, Ca 23%"}, {"frequency_cm-1": 260, "symmetry": "B1u (∥ c)", "relative_intensity": 67, "raman_active": false, "kinetic_energy": "O 59%, Ca 30%"}, {"frequency_cm-1": 307, "symmetry": "B2u (∥ b)", "relative_intensity": 100, "raman_active": false, "kinetic_energy": "O 94%", "motion": "stretches Sr–O"}]}, "structure": {"cell": {"a": 4.924, "b": 5.021, "c": 17.775}, "sites": [["Ba", "4i", 0, 0, 0.3338], ["Sr", "2b", 0, 0.5, 0.5], ["Ca", "2d", 0.5, 0, 0.5], ["Sb", "4i", 0, 0, 0.1302], ["O", "2c", 0.5, 0.5, 0]], "relaxed_in": "r²SCAN+rVV10", "starting_structure": "a calculated one from the Open Quantum Materials Database"}, "ground_state": {"method": "r²SCAN+rVV10", "program": "dft", "energy_above_hull_meV_per_atom": 9, "magnetic_order": "none"}, "notes_on_the_results": {"notes": ["The Born charges, as means over directions and each element's atoms, are 2.59 for Ba, 2.24 for Sr, 2.31 for Ca, −3.30 for Sb and −3.11 for O."]}, "run_times": {"this_property": ["r²SCAN+rVV10 finite-difference Γ-point phonons with their ground state (7 atoms, 240 k-points): 86 s on 16 vCPUs (AMD EPYC).", "r²SCAN DFPT permittivity and Born charges with their ground state (7 atoms, 240 k-points, further k-points of its own for the field's response): 49 s on 16 vCPUs (AMD EPYC).", "Together these used 36 vCPU-minutes."]}}